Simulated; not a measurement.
{"formula": "CsTa(PO4)2", "space_group": "C2/m", "property": "dielectric response", "method": {"name": "r²SCAN perturbation theory, at 0 K", "program": "dft", "known_error": "In our tests against measurements, in r²SCAN, electronic permittivities under 5, in transition metals' compounds, were typically 10% off (4 crystals), and static ones under 20 were 4% off (85, mostly measured at room temperature)."}, "notes": ["The indices and the reflectance, at normal incidence, hold well below the gap and above the vibrations, and the polarisability is by Clausius and Mossotti's relation. A single permittivity is a mean over directions, and the single index and the reflectance follow from the mean electronic permittivity. The principal indices are listed lowest first, and the birefringence is their spread.", "Tensors have x along a and y in the plane of a and b, and a Born tensor is that of the atom at its site's listed position, with a row for each direction of the field. An element's sites are numbered in the structure's order.", "The listed frequencies are harmonic, at Γ and transverse, with each degenerate set given once. Stability away from Γ wasn't calculated.", "The values leave out spin–orbit coupling.", "The remaining notes are on the crystal's structure and ground state.", "In a wide-gap oxide of Ti, V, Nb, Ta, Mo or W, the gap in r²SCAN is typically 0 to 15% below the measured edge of absorption, by our tests."], "structure": {"cell": {"a": 8.737, "b": 5.246, "c": 8.879, "beta": 93.39}, "sites": [["Cs", "2a", 0, 0, 0], ["Ta", "2c", 0, 0, 0.5], ["P", "4i", 0.3563, 0, 0.6922], ["O", "4i", 0.2113, 0, 0.5813], ["O", "4i", 0.322, 0, 0.8531], ["O", "8j", 0.0486, 0.2636, 0.3521]], "relaxed_in": "r²SCAN", "starting_structure": "a calculated one from the Materials Project"}, "values": {"static_permittivity": 8.62, "electronic_permittivity": 2.79, "ionic_permittivity": 5.83, "refractive_index": 1.67, "principal_refractive_indices": [1.611, 1.696, 1.699], "birefringence": 0.088, "reflectance_below_the_gap": 0.063, "electronic_polarisability_Å3_per_formula_unit": 18.1, "static_permittivity_tensor": [[10.0, 0, -0.15], [0, 9.88, 0], [-0.15, 0, 5.93]], "electronic_permittivity_tensor": [[2.89, 0, 0.01], [0, 2.88, 0], [0.01, 0, 2.6]], "born_charges_e": [{"site": "Cs", "mean": 1.35, "tensor": [[1.25, 0, 0], [0, 1.24, 0], [-0.05, 0, 1.57]]}, {"site": "Ta", "mean": 6.49, "tensor": [[7.42, 0, -1.09], [0, 7.21, 0], [0.55, 0, 4.85]]}, {"site": "P", "mean": 4.29, "tensor": [[4.61, 0, 0.58], [0, 4.75, 0], [-0.35, 0, 3.52]]}, {"site": "O1", "mean": -2.23, "tensor": [[-4.15, 0, -1.59], [0, -1.13, 0], [-1.04, 0, -1.42]]}, {"site": "O2", "mean": -1.54, "tensor": [[-1.35, 0, 0.04], [0, -1.32, 0], [0.27, 0, -1.96]]}, {"site": "O3", "mean": -2.22, "tensor": [[-1.72, -1.18, 0.76], [-1.13, -3.26, 1.41], [0.43, 0.8, -1.68]]}], "infrared_active_frequencies_cm-1": [48, 51, 70, 159, 160, 228, 233, 244, 347, 382, 387, 509, 601, 624, 898, 899, 1044, 1223], "permittivity_that_each_adds": [0.23, 0.23, 0.72, 0.07, 0.16, 0.01, 1.57, 1.34, 0.2, 0.0, 0.16, 0.12, 0.01, 0.04, 0.42, 0.42, 0.05, 0.08], "other_optical_frequencies_cm-1": [36, 112, 128, 226, 234, 330, 421, 447, 538, 592, 626, 928, 934, 1097, 1290], "highest_polar_longitudinal_frequency_cm-1": 1290}, "ground_state": {"method": "r²SCAN", "program": "dft", "energy_above_hull_meV_per_atom": 0, "magnetic_order": "none"}, "notes_on_the_results": {"notes": ["Of the 5.83 that the ions add to the mean permittivity, 1.57 comes from the vibration at 233 cm⁻¹ (kinetic energy 48% O and 45% Ta), 1.34 from that at 244 cm⁻¹ (60% O and 37% Ta) and 0.72 from that at 70 cm⁻¹ (73% Cs, 12% O and 11% Ta). The lowest vibration that adds 0.1 or more is at 48 cm⁻¹ (73% Cs and 15% Ta), and adds 0.23. The polar vibrations' mean frequency, weighted by what each adds and taken over inverse squares, is 121 cm⁻¹.", "The lowest optical vibration's kinetic energy is 100% O, and the highest one's 58% O and 42% P.", "The structure's symmetry forbids piezoelectricity."]}, "run_times": {"this_property": ["r²SCAN DFPT Γ-point phonons, permittivity and Born charges with their ground state (12 atoms, 50 k-points, further k-points of its own for the field's response): 20 s on 16 vCPUs (AMD EPYC)."]}}